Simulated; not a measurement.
{"formula": "Rb7NaGe8", "space_group": "Pa-3", "property": "electric field gradients and quadrupole couplings", "method": {"name": "r²SCAN", "program": "dft", "known_error": "In our tests on 74 crystals, 83 quadrupole couplings of various elements lay typically 10% from the measured ones, and within 25% four times in five, though small ones can be far off."}, "notes": ["The gradients are for atoms at rest. Vzz is the tensor's principal value of largest size. A coupling is the size of eQVzz/h, for the isotope's tabulated quadrupole moment Q (Stone, IAEA, INDC(NDS)-0833, 2021). A site's number counts its element's sites in the structure's order.", "The remaining notes are on the crystal's structure and ground state.", "The gap in r²SCAN is typically 20 to 30% too narrow, by our tests."], "caution": "Some of these results are doubtful; see the notes after them.", "structure": {"cell": {"a": 13.206}, "sites": [["Rb", "4a", 0, 0, 0], ["Rb", "24d", 0.0416, 0.2257, 0.3137], ["Na", "4b", 0.5, 0.5, 0.5], ["Ge", "8c", 0.2989, 0.2989, 0.2989], ["Ge", "24d", 0.0574, 0.705, 0.9258]], "relaxed_in": "r²SCAN", "starting_structure": "a calculated one from the Materials Project"}, "values": {"sites": {"Rb1": {"Vzz_1e21_V_per_m2": -0.9, "asymmetry": 0.0, "isotope": "87Rb", "quadrupole_coupling_size_MHz": 2.9, "highest_NQR_line_MHz": 1.45}, "Rb2": {"Vzz_1e21_V_per_m2": 2.69, "asymmetry": 0.93, "isotope": "87Rb", "quadrupole_coupling_size_MHz": 8.69, "highest_NQR_line_MHz": 4.94}, "Na": {"Vzz_1e21_V_per_m2": -2.11, "asymmetry": 0.0, "Vzz_axis": "along ⟨111⟩", "isotope": "23Na", "quadrupole_coupling_size_MHz": 5.31, "highest_NQR_line_MHz": 2.66}, "Ge1": {"Vzz_1e21_V_per_m2": 0.23, "asymmetry": 0.0, "isotope": "73Ge", "quadrupole_coupling_size_MHz": 1.09, "highest_NQR_line_MHz": 0.182}, "Ge2": {"Vzz_1e21_V_per_m2": -3.31, "asymmetry": 0.59, "isotope": "73Ge", "quadrupole_coupling_size_MHz": 15.7, "highest_NQR_line_MHz": 2.54}}}, "ground_state": {"method": "r²SCAN", "program": "dft", "energy_above_hull_meV_per_atom": 0, "magnetic_order": "none"}, "notes_on_the_results": {"notes": ["Among the atoms of Na, Vzz lies along 4 different directions.", "Where the asymmetry is near 1, Vzz's sign and axis say little."]}, "run_times": {"this_property": ["r²SCAN single point with electric field gradients (64 atoms, 3×3×3 k-mesh): 41 s on 16 vCPUs (Intel Xeon)."]}}